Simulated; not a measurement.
{"material": "amorphous Sn₆₂Zn₃₈ oxide", "nominal_atomic_percent": {"O": 61.83, "Sn": 23.66, "Zn": 14.5}, "how_its_cells_were_made": "The learned potential PET-MAD-S 1.6 cooled 6 melts of about 101 atoms (starting temperature 3200 to 3600 K) at 71 to 230 K/ps, with its pressure corrected to DFT's, to 45% of their starting temperature, and then to 300 K in a few ps. VASP, in r²SCAN+rVV10 without spin, then relaxed each glass's atoms and volume at 0 K. Springs kept the hot anions from pairing. So fast a quench leaves more disorder than a real glass has, and the composition may really crystallise or unmix.", "cell": "Number 5 of 6. One cell's values scatter about the glass's.", "atoms_in_the_cell": {"O": 63, "Sn": 24, "Zn": 15}, "structure": {"method": "A learned potential's quench, last relaxed in r²SCAN+rVV10 by our DFT code.", "cubic_cell_side_angstrom": 10.777, "positions_angstrom": {"O": [[8.64, 2.46, 8.44], [7.3, 10.53, 4.26], [7.21, 7.87, 5.75], [10.5, 1.5, 10.77], [9.21, 6.07, 1.24], [10.44, 4.18, 9.94], [5.64, 6.3, 0.22], [5.32, 1.9, 4.38], [2.84, 1.08, 3.94], [3.73, 7.91, 10.6], [5.96, 2.55, 7.38], [3.73, 10.16, 8.74], [6.57, 7.06, 2.5], [0.99, 9.07, 8.28], [3.03, 6.75, 7.96], [5.45, 10.25, 6.2], [8.25, 5.39, 6.94], [7.36, 1.56, 0.32], [8.84, 2.03, 3.1], [4.74, 1.96, 9.6], [10.19, 10.21, 5.08], [3.6, 7.1, 2.23], [7.91, 2.63, 5.52], [2.12, 4.34, 0.95], [8.88, 10.57, 1.47], [7.31, 8.43, 0.63], [9.15, 8.6, 3.46], [10.37, 3.75, 7.2], [4.03, 4.11, 6.28], [8.44, 6.41, 9.42], [0.24, 0.6, 2.71], [10.5, 7.34, 5.44], [4.86, 7.09, 4.81], [2.07, 9.75, 6.03], [2.31, 6.84, 5.34], [9.5, 9.71, 9.96], [1.97, 3.69, 8.57], [6.97, 0.08, 8.93], [1.85, 3.74, 4.06], [8.94, 8.45, 7.59], [10.3, 3.58, 1.77], [0.22, 6.37, 7.8], [1.73, 8.97, 3.37], [1.01, 6.68, 10.39], [3.82, 1.61, 1.3], [0.04, 8.54, 1.25], [5.69, 5.86, 7.59], [3.06, 1.68, 6.8], [7.36, 4.09, 9.9], [8.37, 0.38, 6.64], [4.83, 9.41, 3.05], [2.11, 1.19, 9.51], [5.96, 8.1, 8.77], [5.37, 10.11, 0.47], [4.22, 4.53, 9.52], [2.1, 9.95, 0.58], [0.15, 1.01, 7.82], [4.21, 4.31, 3.35], [9.8, 4.38, 4.36], [7.02, 4.37, 2.15], [1.05, 6.36, 2.37], [0.26, 1.74, 5.13], [6.72, 4.88, 4.8]], "Sn": [[2.09, 0.03, 7.76], [3.69, 0.31, 10.56], [1.41, 7.76, 6.82], [7.43, 5.59, 0.52], [5.54, 5.73, 3.48], [0.17, 2.87, 3.49], [2.02, 7.88, 1.02], [7.43, 10.29, 0.05], [6.77, 2.16, 9.27], [8.99, 8.65, 5.54], [7.98, 3.74, 3.8], [0.27, 5.2, 0.86], [0.08, 10.44, 0.66], [9.06, 10.76, 3.41], [3.51, 2.79, 4.81], [1.33, 10.67, 4.37], [6.57, 1.04, 5.73], [3.85, 3.07, 8.07], [8.98, 4.54, 8.61], [0.56, 2.46, 9.22], [7.33, 7.12, 7.69], [5.28, 8.18, 1.33], [4.6, 6.56, 9.27], [9.6, 2.0, 6.56]], "Zn": [[5.46, 9.81, 8.04], [5.87, 8.94, 4.71], [8.99, 10.37, 8.26], [3.3, 8.03, 4.01], [1.66, 5.55, 8.85], [0.27, 7.66, 3.57], [8.99, 2.25, 1.04], [10.26, 7.84, 9.18], [3.67, 3.36, 0.39], [4.47, 0.57, 2.88], [8.9, 7.97, 1.65], [6.41, 4.31, 6.59], [2.56, 5.12, 2.74], [3.93, 6.09, 6.24], [10.18, 5.42, 6.04]]}}, "density": {"method": "The volume that VASP's r²SCAN+rVV10 gave after the learned potential's quench.", "known_error": "It was 4% from the measured density (root mean square) in 45 oxide glasses and dense films.", "g_per_cm3": 6.42}, "thermal_conductivity": {"method": "Calculated by the harmonic theory of Allen and Feldman, in r²SCAN+rVV10 without spin, by our plane-wave PAW DFT code. That relaxed the cell's atoms again at its volume, to 0.003 eV/Å, and found its force constants by perturbation theory, at 500 eV and Γ. They were interpolated to 4×4×4 wavevectors, with the long-ranged forces of the Born charges. A mode's diffusivity sums its couplings to the others by the heat flux, and we gave that sum's delta function a Gaussian's standard deviation of 1 meV, which is four spacings of the lower half of the modes. The modes have Bose–Einstein statistics, and the structure is frozen at every temperature. Anharmonicity, the long free paths of sound waves, any electrons' heat and a film's interfaces are left out.", "known_error": "It usually reads low, and it failed its check on films. For about 55 bulk oxide glasses at room temperature, it gave a median 0.8 of the measured value, and 0.65 to 1.1 for eight in ten. About a quarter of those were measured as diffusivities, which we multiplied by our own heat capacities. For 19 oxide and nitride films the median was 0.8 too, but that range was 0.5 to 1.6, and it predicted the changes between one laboratory's films no better than assuming none. In–Zn and In–Ga–Zn oxides read 0.45 to 0.75, and no oxide of Hf or Zr could be checked. Other temperatures are nearly unchecked, and the cold values can be much lower still, as Si₃N₄'s was at 100 K.", "at_300_k_w_per_m_k": 0.844, "along_x_y_and_z_at_300_k_w_per_m_k": [0.805, 0.865, 0.861], "by_temperature_w_per_m_k": {"100 K": 0.457, "150 K": 0.61, "200 K": 0.717, "250 K": 0.792, "300 K": 0.844, "400 K": 0.907, "500 K": 0.942, "600 K": 0.963}}, "dielectric_response": {"method": "Perturbation theory in r²SCAN+rVV10 by our DFT code, on a shifted 2×2×2 mesh, with the ions' part from the harmonic modes at Γ. One soft mode can dominate that part in a cell.", "known_error": "These weren't themselves checked against measurements. In 356 oxide cells both constants were a median 2% above those of a method in VASP, whose static constant erred by about 25% against measured oxides. That one was 1.6 to 1.8 times too high for five of nine films with much La or Zr, and only 0.4 to 0.6 of the four highest measured constants, those of Nb₂O₅, SrTa₂O₆, LaLuO₃ and a bismuth borate.", "electronic_dielectric_constant": 4.32, "static_dielectric_constant": 17.0, "mean_born_charges_e": {"O": -2.08, "Sn": 4.07, "Zn": 2.25}}, "notes_on_the_results": {"remarks": ["1 of the 6 melts showed Bragg peaks at first, and ended amorphous only when cooled again, faster."]}, "run_times": ["r²SCAN+rVV10 relaxation, perturbation theory with a field and Allen–Feldman sums in our DFT code (102 atoms): 718 s on 16 vCPUs (AMD EPYC)."]}